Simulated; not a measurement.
{"formula": "Sr2CdTeO6", "space_group": "P2_1/c", "property": "elastic stiffness", "method": {"name": "r²SCAN, from the stresses under strains of about 1% with the atoms relaxed, at 0 K", "program": "dft", "known_error": "In our tests of r²SCAN on semiconductors and insulators without moments, the bulk modulus was typically 6% from the measured one (167 crystals), and the shear modulus 4%, mostly too high (57)."}, "notes": ["The constants are the independent ones, in Voigt's notation, with x along a and y in the plane of a and b.", "The first three moduli are a polycrystal's, as Hill's means of Reuss's and Voigt's bounds, and they give the sound speeds and the Debye temperature. The hydrostatic bulk modulus is a single crystal's, in the limit of zero pressure. The minimum conductivity is Cahill's estimate of what vibrations alone would carry in the same solid fully disordered, at high temperature, and isn't the crystal's.", "An elastically stable crystal can still have unstable vibrations.", "The values leave out spin–orbit coupling.", "The remaining notes are on the crystal's structure and ground state.", "The gap in r²SCAN is typically 20 to 30% too narrow, by our tests."], "values": {"bulk_modulus_GPa": 129, "shear_modulus_GPa": 52.8, "young_modulus_GPa": 139, "poisson_ratio": 0.32, "elastically_stable": true, "elastic_constants_GPa": {"C11": 196, "C12": 98.6, "C13": 99.9, "C22": 182, "C23": 92.4, "C33": 200, "C44": 65.7, "C55": 58.0, "C66": 48.7, "C15": 2.0, "C25": -7.1, "C35": 8.4, "C46": -3.7}, "density_g_per_cm3": 6.16, "hydrostatic_bulk_modulus_GPa": 128, "bulk_modulus_bounds_GPa": [128, 129], "shear_modulus_bounds_GPa": [52.1, 53.6], "universal_anisotropy_index": 0.15, "bulk_over_shear_modulus": 2.43, "young_moduli_along_x_y_z_GPa": [126, 118, 134], "linear_compressibilities_along_x_y_z_per_TPa": [2.35, 2.98, 2.46], "longitudinal_sound_speed_km_per_s": 5.68, "transverse_sound_speed_km_per_s": 2.93, "mean_sound_speed_km_per_s": 3.28, "debye_temperature_K": 407, "minimum_lattice_thermal_conductivity_W_per_m_K": 1.1}, "structure": {"cell": {"a": 5.77, "b": 5.847, "c": 10.006, "beta": 125.3}, "sites": [["Sr", "4e", 0.2409, 0.0397, 0.7494], ["Cd", "2a", 0, 0, 0], ["Te", "2d", 0.5, 0, 0.5], ["O", "4e", 0.1927, 0.1903, 0.4613], ["O", "4e", 0.2685, 0.7318, 0.4544], ["O", "4e", 0.351, 0.0253, 0.2711]], "relaxed_in": "r²SCAN", "starting_structure": "a calculated one from the Open Quantum Materials Database"}, "ground_state": {"method": "r²SCAN", "program": "dft", "energy_above_hull_meV_per_atom": 0, "magnetic_order": "none"}, "run_times": {"this_property": ["r²SCAN relaxation in a fixed cell for the elastic constants, 4 runs (20 atoms, 72 k-points): from 26 s to 31 s (both of those: 4 steps) on 4 vCPUs, summing to 1.9 min.", "r²SCAN relaxation in a fixed cell for the elastic constants, 5 runs (20 atoms, 72 k-points): from 20 s (4 steps) to 50 s (5 steps) on 16 vCPUs (Intel Xeon), summing to 2.6 min.", "Together these used 49 vCPU-minutes."]}}